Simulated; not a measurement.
{"material": "amorphous SiO₂/largely crystalline HfO₂ with an oxide layer of 50% Dy and 50% La, at 3.6×10¹⁴ cations/cm²", "family": "thinner and thicker dipole layers between amorphous silica and largely crystalline hafnia", "design": {"dopant": "La", "codopant": "Dy", "share": 50, "cations": 4}, "added_cations_1e14_per_cm2": {"Dy": 1.81, "La": 1.81}, "method": "Learned potentials made this structure. NEP89 quenched the two films, and PET-MAD relaxed them, and then, with every mass set to 25 u, melted the middle of the stack at 5000 K, held it at 3200 K for 4.5 ps, cooled it to 1400 K in 9 ps and then to 100 K, and relaxed it. r²SCAN in our DFT code at 500 eV (PAW, Γ point, dipole correction) then relaxed it for up to 12 steps, towards 0.12 eV/Å. Atoms tagged 0 stayed where the potentials put them, and those tagged 2 moved as one body. The undoped stacks' and crystalline oxides' values were calculated beforehand in our DFT code, with the same PAW files. A threshold shift is the vacuum step of a blank, which is the same stack with a layer of HfO₂, less this stack's. The learned potential is poor for open 4f shells, so it melted Y in place of Dy, and only the DFT relaxation tells the two apart. There Dy is trivalent, with its 4f electrons held in the core, so their levels are left out of the gap. The blank's layer has as many cations as this one. What HSE06 adds to the blank is taken from a blank with eight. No cell was tested for whether bonds still join the silica to the hafnia.", "check_against_measurements": "At this dose the method failed its check. With La, Al and Y, mean shifts from the blank were 0.165 V off, where predicting no shift gives 0.166, though the three came out in the measured order. From the stack with no layer, which wasn't the check's zero, they were 0.05 V off. The measured values were interpolated or scaled from other doses, and the other elements and quantities are unchecked at this one. Measured with Dy alone, in other stacks: about −0.25 V from a 1 nm cap, of which an unknown share reached the interface (Van Elshocht et al., Journal of Vacuum Science and Technology B 27, 209, 2009). Measured with La alone, in other stacks: −55 mV for each 10¹⁴/cm² (Suarez-Segovia et al., IEEE Electron Device Letters), and −0.35 V from a cap of unknown dose (Sato et al., VLSI Symposium 2008).", "limits": "There is no silicon channel, gate metal or fixed charge, and the layer was put at the interface by hand. The potentials have no explicit long-range electrostatics. PET-MAD's energies favour large dipoles more than r²SCAN's do, so it probably exaggerates differences between layers. The slab's free faces can set its gap. The melt's height is fixed by an assumed volume for each oxide, which the added thickness mostly repeats.", "note": "This is one small glass. Its step scatters from glass to glass by 0.6 to 1.2 V, depending on the layer, so only the mean of many is a prediction. A state's shares are as our DFT code divides it among the atoms, and another division would give other shares.", "caution": "Some of these results are doubtful; see the notes after them.", "zero_of_the_shifts": "The blank only adds HfO₂ to HfO₂, which should shift nothing, yet its vacuum step lies 0.21 ± 0.05 V from that of the stack with no layer, for an unknown cause. So the zero of these shifts is unsure by about that much, and those from the blank were mostly more negative than the measured ones.", "threshold_shift_of_all_cells_V": {"mean": -0.312, "standard_error": 0.072, "cells": 128, "mean_from_the_stack_with_no_layer": -0.099}, "r2SCAN": {"vacuum_step_hafnia_less_silica_eV": 0.0, "slab_gap_eV": 3.526, "highest_filled_state_shares": {"O": 0.96, "Si": 0.0, "Hf": 0.04, "Dy": 0.0, "La": 0.0}, "lowest_empty_state_shares": {"O": 0.39, "Si": 0.01, "Hf": 0.56, "Dy": 0.01, "La": 0.03}, "threshold_shift_V": -1.411, "largest_force_left_eV_per_angstrom": 0.273, "dopants": {"Dy": {"effective_coordination_number": 5.63, "oxygen_bond_angstrom": 2.284, "share_of_its_oxygens_on_Si": 0.67, "share_of_its_oxygens_on_Hf": 0.58}, "La": {"effective_coordination_number": 5.0, "oxygen_bond_angstrom": 2.395, "share_of_its_oxygens_on_Si": 0.64, "share_of_its_oxygens_on_Hf": 0.55}}, "Si_O_Si_bridges": 38, "oxygens_on_one_Si": 20, "O_O_bonds": 0}, "structure_from_the_learned_potentials": {"cell_angstrom": [10.5, 10.5, 28.0], "elements": "O Si O Si O O Si Si O Si O Si O O O O Si O O O O Si Si O O O Si O O O O O Si O O O O Si O O O O Si O O Si Si Si O O O Si O O Si O O O O O O Si Si O O O O O Si Si Si Si O Hf O O Hf O O O Hf Hf O O O Hf O Hf O Hf O O Hf O O O O Hf O O O O O Hf Hf O O Hf Hf O O Hf Hf O Hf O O Hf O O O O O O O O Hf O Hf O Hf O O O O O O Hf O O O Hf Hf Hf Dy O O La O O O La Dy O", "tags": "0011100001111100010101111001100101010111011010111111001101100000000000111122222221121211112122221211111121212222222221211112222111221212111121111111111111", "positions_angstrom": [[10.264, 2.8, 5.362], [2.263, 7.018, 6.906], [4.753, 5.716, 16.815], [7.54, 3.702, 13.227], [4.182, 7.52, 10.566], [3.798, 2.827, 8.151], [10.419, 5.594, 7.401], [8.931, 3.667, 5.87], [3.517, 6.931, 5.903], [2.831, 8.644, 14.576], [4.462, 1.037, 10.114], [4.492, 2.661, 9.586], [8.288, 7.384, 14.142], [2.448, 7.53, 13.41], [2.628, 7.058, 8.486], [5.298, 7.05, 7.727], [6.586, 6.3, 8.319], [0.795, 0.992, 13.258], [7.691, 7.498, 8.384], [9.199, 6.685, 10.671], [1.378, 5.684, 6.723], [10.37, 0.068, 12.349], [6.557, 2.184, 17.212], [8.945, 0.839, 12.156], [0.569, 0.336, 10.833], [4.754, 1.205, 6.209], [3.985, 2.627, 6.546], [7.182, 0.533, 10.382], [3.185, 2.344, 18.531], [5.816, 10.239, 8.18], [1.142, 0.468, 5.992], [3.555, 7.891, 15.786], [9.658, 3.0, 8.432], [1.467, 9.376, 15.157], [2.437, 2.69, 5.998], [8.039, 2.329, 17.985], [10.167, 6.987, 8.178], [7.039, 6.666, 13.366], [6.084, 2.455, 9.124], [6.122, 9.362, 16.57], [7.506, 3.908, 5.084], [1.654, 8.545, 10.448], [5.939, 0.814, 9.391], [3.308, 9.922, 7.302], [9.14, 2.392, 9.866], [5.055, 7.336, 6.139], [0.551, 9.553, 9.834], [9.085, 7.498, 9.298], [6.204, 5.85, 9.826], [7.353, 2.779, 11.876], [9.532, 9.029, 9.668], [5.45, 6.589, 11.056], [1.452, 8.335, 6.398], [1.031, 9.946, 8.398], [2.626, 7.305, 10.067], [3.701, 3.528, 10.629], [5.306, 8.948, 5.916], [1.958, 6.137, 10.98], [6.506, 7.42, 12.008], [5.923, 6.235, 5.274], [10.247, 4.506, 8.584], [1.723, 9.815, 6.976], [6.281, 4.722, 5.845], [6.855, 5.044, 7.334], [4.933, 3.802, 5.917], [8.547, 2.899, 7.253], [9.44, 5.187, 6.18], [0.447, 2.175, 7.846], [0.943, 2.064, 6.277], [4.836, 10.209, 6.874], [3.701, 0.913, 18.112], [8.188, 1.669, 10.998], [0.621, 5.02, 19.249], [3.006, 5.742, 12.69], [0.637, 6.356, 22.853], [0.632, 8.797, 22.914], [9.387, 2.41, 22.491], [2.383, 6.405, 20.894], [4.132, 6.354, 22.851], [2.384, 1.157, 20.91], [2.383, 7.651, 22.483], [2.396, 4.11, 18.709], [5.977, 3.686, 17.241], [9.383, 9.13, 21.101], [5.408, 1.134, 17.758], [5.886, 2.409, 22.492], [3.756, 9.919, 14.124], [5.963, 9.57, 18.514], [9.373, 4.503, 16.659], [1.282, 4.545, 15.078], [5.88, 6.409, 20.893], [2.061, 4.65, 16.89], [0.636, 4.992, 21.376], [2.384, 3.875, 21.094], [7.635, 8.798, 22.916], [0.634, 3.554, 22.91], [5.509, 7.635, 18.397], [9.384, 7.653, 22.484], [8.751, 3.158, 14.139], [3.249, 4.91, 14.545], [7.724, 10.243, 19.176], [3.402, 1.91, 13.078], [9.869, 0.532, 16.725], [9.425, 4.216, 18.679], [4.134, 10.244, 21.392], [5.836, 6.467, 14.429], [9.387, 6.405, 20.897], [9.22, 2.476, 15.949], [7.635, 10.245, 21.394], [5.886, 3.88, 21.097], [7.635, 1.112, 22.869], [2.385, 2.407, 22.492], [0.634, 10.244, 21.393], [9.388, 3.875, 21.092], [7.638, 4.992, 21.373], [0.638, 1.11, 22.869], [4.132, 8.796, 22.912], [9.044, 6.644, 15.944], [4.135, 1.11, 22.868], [4.099, 10.208, 19.158], [4.11, 4.964, 19.253], [6.117, 3.555, 14.006], [0.667, 2.674, 15.394], [5.885, 9.134, 21.104], [7.638, 3.554, 22.907], [5.885, 1.161, 20.91], [5.883, 7.652, 22.483], [10.085, 7.978, 16.909], [5.465, 7.51, 16.177], [10.479, 2.556, 18.52], [4.134, 4.991, 21.375], [2.383, 9.13, 21.101], [7.295, 6.5, 16.847], [9.385, 1.156, 20.911], [0.025, 6.02, 14.653], [7.632, 6.357, 22.847], [10.262, 9.019, 12.632], [9.423, 0.873, 18.833], [7.64, 4.945, 19.24], [0.445, 10.109, 19.018], [4.134, 3.553, 22.908], [4.873, 4.196, 15.486], [0.72, 9.59, 17.059], [5.872, 5.656, 18.539], [2.28, 1.104, 14.868], [7.77, 5.263, 12.88], [7.177, 1.717, 15.777], [5.36, 1.172, 13.852], [4.205, 2.319, 15.528], [2.632, 0.265, 17.059], [1.418, 4.449, 12.915], [1.906, 2.486, 11.594], [10.314, 6.937, 12.495], [4.832, 5.482, 12.04]]}, "structure_after_r2SCAN": {"cell_angstrom": [10.5, 10.5, 28.0], "elements": "O Si O Si O O Si Si O Si O Si O O O O Si O O O O Si Si O O O Si O O O O O Si O O O O Si O O O O Si O O Si Si Si O O O Si O O Si O O O O O O Si Si O O O O O Si Si Si Si O Hf O O Hf O O O Hf Hf O O O Hf O Hf O Hf O O Hf O O O O Hf O O O O O Hf Hf O O Hf Hf O O Hf Hf O Hf O O Hf O O O O O O O O Hf O Hf O Hf O O O O O O Hf O O O Hf Hf Hf Dy O O La O O O La Dy O", "tags": "0011100001111100010101111001100101010111011010111111001101100000000000111122222221121211112122221211111121212222222221211112222111221212111121111111111111", "positions_angstrom": [[10.264, 2.8, 5.362], [2.263, 7.018, 6.906], [4.8, 5.159, 16.608], [7.296, 3.365, 13.4], [4.22, 7.47, 10.562], [3.798, 2.827, 8.151], [10.419, 5.594, 7.401], [8.931, 3.667, 5.87], [3.517, 6.931, 5.903], [2.682, 7.924, 14.501], [4.457, 1.085, 10.059], [4.538, 2.738, 9.57], [8.556, 7.04, 13.969], [2.281, 6.877, 13.283], [2.628, 7.058, 8.486], [5.298, 7.05, 7.727], [6.586, 6.3, 8.319], [0.901, 0.619, 13.175], [7.691, 7.498, 8.384], [9.261, 6.581, 10.665], [1.378, 5.684, 6.723], [10.299, -0.071, 12.266], [6.54, 1.65, 17.312], [8.957, 0.824, 12.141], [0.501, 0.228, 10.766], [4.754, 1.205, 6.209], [3.985, 2.627, 6.546], [7.204, 0.522, 10.328], [3.082, 1.683, 18.501], [5.816, 10.239, 8.18], [1.142, 0.468, 5.992], [3.308, 7.175, 15.776], [9.658, 3.0, 8.432], [1.331, 8.746, 15.016], [2.437, 2.69, 5.998], [7.958, 1.808, 18.144], [10.167, 6.987, 8.178], [7.145, 6.563, 13.282], [6.105, 2.487, 9.107], [5.821, 8.977, 16.444], [7.506, 3.908, 5.084], [1.666, 8.47, 10.455], [5.963, 0.84, 9.37], [3.308, 9.922, 7.302], [9.103, 2.386, 9.846], [5.055, 7.336, 6.139], [0.532, 9.438, 9.794], [9.08, 7.424, 9.322], [6.162, 5.769, 9.776], [7.295, 2.706, 11.882], [9.512, 8.957, 9.645], [5.506, 6.544, 11.048], [1.452, 8.335, 6.398], [1.031, 9.946, 8.398], [2.66, 7.227, 10.076], [3.768, 3.539, 10.709], [5.306, 8.948, 5.916], [1.994, 5.976, 10.846], [6.727, 7.284, 11.85], [5.923, 6.235, 5.274], [10.247, 4.506, 8.584], [1.723, 9.815, 6.976], [6.281, 4.722, 5.845], [6.855, 5.044, 7.334], [4.933, 3.802, 5.917], [8.547, 2.899, 7.253], [9.44, 5.187, 6.18], [0.447, 2.175, 7.846], [0.943, 2.064, 6.277], [4.836, 10.209, 6.874], [3.651, 0.294, 18.013], [8.177, 1.67, 11.006], [0.663, 4.322, 19.078], [3.053, 5.06, 12.313], [0.621, 5.674, 22.711], [0.616, 8.116, 22.773], [9.37, 1.728, 22.35], [2.367, 5.723, 20.752], [4.116, 5.673, 22.709], [2.368, 0.476, 20.768], [2.367, 6.969, 22.341], [2.426, 3.49, 18.507], [5.9, 3.114, 17.221], [9.367, 8.448, 20.959], [5.389, 0.599, 17.845], [5.87, 1.728, 22.35], [3.673, 9.165, 14.122], [5.917, 9.014, 18.437], [9.332, 4.002, 16.628], [1.368, 3.927, 14.722], [5.864, 5.727, 20.752], [2.455, 3.722, 16.544], [0.62, 4.31, 21.234], [2.368, 3.194, 20.953], [7.618, 8.116, 22.774], [0.618, 2.872, 22.769], [5.551, 7.08, 18.259], [9.368, 6.972, 22.343], [8.546, 2.786, 14.265], [3.337, 4.412, 14.241], [7.729, 9.6, 19.02], [3.648, 1.137, 13.223], [9.828, -0.134, 16.615], [9.381, 3.622, 18.605], [4.118, 9.562, 21.25], [5.911, 6.94, 14.229], [9.37, 5.724, 20.756], [9.261, 1.974, 15.947], [7.619, 9.564, 21.253], [5.869, 3.198, 20.955], [7.619, 0.43, 22.727], [2.368, 1.725, 22.351], [0.618, 9.562, 21.251], [9.372, 3.194, 20.951], [7.621, 4.31, 21.232], [0.621, 0.428, 22.727], [4.116, 8.114, 22.771], [9.048, 6.015, 15.787], [4.119, 0.428, 22.726], [4.042, 9.564, 19.044], [4.107, 4.348, 19.078], [5.906, 3.014, 14.159], [0.623, 2.141, 15.25], [5.869, 8.452, 20.963], [7.622, 2.873, 22.765], [5.868, 0.48, 20.768], [5.867, 6.97, 22.341], [10.11, 7.257, 16.835], [5.3, 7.038, 16.073], [10.37, 1.956, 18.118], [4.118, 4.31, 21.234], [2.367, 8.448, 20.96], [7.257, 6.013, 16.58], [9.369, 0.474, 20.77], [0.093, 5.391, 14.486], [7.616, 5.675, 22.705], [10.09, 8.892, 12.5], [9.397, 0.246, 18.692], [7.611, 4.395, 19.104], [0.409, 9.477, 18.919], [4.117, 2.871, 22.767], [4.51, 3.454, 15.598], [0.672, 8.916, 16.975], [5.87, 5.085, 18.374], [2.261, 0.423, 14.858], [7.468, 4.96, 13.175], [7.206, 1.112, 15.919], [5.49, 0.189, 14.36], [4.113, 1.467, 15.737], [2.562, -0.414, 17.004], [1.573, 3.645, 12.682], [2.404, 1.634, 11.583], [10.438, 6.833, 12.514], [4.944, 5.46, 12.073]]}, "notes_on_the_results": {"known_limit": "Where our DFT code holds a lanthanide's 4f shell in the core, it uses pslibrary's PAW files with an added f projector. That projector was set by agreement with VASP, so a repeat in VASP isn't wholly independent. "}, "run_times": ["melt and quench of 2 cells with the learned potential PET-MAD, 64 runs (154 atoms): 1,974 to 5,751 s each on 4 vCPUs (AMD EPYC, Intel Xeon).", "r²SCAN relaxation in our DFT code, 128 runs (154 atoms): 101 to 719 s each on 16 vCPUs (AMD EPYC, Intel Xeon).", "HSE06 single point in our DFT code, 4 runs (154 atoms): 476 to 935 s each on 16 vCPUs (AMD EPYC, Intel Xeon)."]}